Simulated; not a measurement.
{"formula": "Ca3NiPd", "space_group": "P2_1/m", "property": "optical response and colour of a metal", "method": {"name": "r²SCAN", "program": "dft", "known_error": "In our tests on 21 metals, its reflectance near 633 nm missed the measured one by 4 percentage points in the median, but by 19 to 28 in copper, TiN and AuAl₂, and in an earlier test by 38 in VN."}, "notes": ["The spectrum is that of independent particles, without local fields or spin–orbit coupling. The free electrons' damping isn't calculated, but taken as 0.1 eV. The transitions between bands are smeared by 0.1 eV, and their lifetimes, which would smooth peaks and dips, are left out.", "A reflectance is a flat surface's at normal incidence, and the colour is that of its mirror reflection in daylight. They and ε are means over polarisations. The film is free-standing and has that mean ε, and the sunlight is AM1.5G. The sphere is far smaller than the wavelength, and a value for a range is a mean over photon energy.", "The lowest plasmon is taken as the first energy at which ε₁ rises through zero with an ε₂ under 2, or under 5 if that zero is sharp. The strongest peak of energy loss can lie far higher."], "structure": {"cell": {"a": 7.935, "b": 4.168, "c": 8.19, "beta": 112.93}, "sites": [["Ca", "2e", 0.0883, 0.25, 0.2263], ["Ca", "2e", 0.3078, 0.25, 0.9157], ["Ca", "2e", 0.6399, 0.25, 0.4124], ["Ni", "2e", 0.0358, 0.25, 0.5518], ["Pd", "2e", 0.647, 0.25, 0.8124]], "relaxed_in": "r²SCAN", "starting_structure": "a calculated one from the Alexandria database"}, "values": {"unscreened_plasma_energy_of_free_electrons_eV": 2.63, "least_unscreened_plasma_energy_over_polarisations_eV": 2.42, "polarisation_of_plasmon_and_onset": "in the direction in which the crystal conducts best", "lowest_plasmon_eV": 7.12, "interband_onset_eV": null, "reflectance_percent": {"450 nm": 46, "550 nm": 55, "633 nm": 60, "650 nm": 61}, "permittivity_at_633_nm": {"ε1": -7.5, "ε2": 12}, "interband_ε2": {"0.5 eV": 47, "0.75 eV": 47, "1 eV": 37, "1.25 eV": 27, "1.5 eV": 21, "2 eV": 11, "3 eV": 6.5, "5 eV": 3.8}, "plasmonic_quality_−ε1/ε2_at_633_nm": 0.63, "colour_CIELAB": {"L*": 79, "a*": 2, "b*": 9, "C*": 9}, "sunlight_absorbed_by_an_opaque_piece_percent": 40, "daylight_through_a_10_nm_film_percent": 41, "width_of_hyperbolic_range_eV": 0.0, "absorption_of_a_small_sphere_in_water_um2_per_um3": {"400 to 700 nm": 31, "700 to 1350 nm": 5.9}, "mean_interband_ε2_from_800_to_2500_nm": 35}, "ground_state": {"method": "r²SCAN", "program": "dft", "energy_above_hull_meV_per_atom": 35, "magnetic_order": "none"}, "notes_on_the_results": {"notes": ["The free electrons' plasma energy is 2.63 eV (2.8 along b, 2.6 at 36° from a and 2.4 at 13° from c). The plasmon is given for light polarised in the direction in which the crystal conducts best. That polarisation's ε₁ first rises through zero at 0.64 eV, but with an ε₂ of 44 that is too damped to count as a plasmon. The lowest zero that is sharp, or has little loss, is the plasmon at 7.12 eV.", "For light polarised in the direction in which the crystal conducts best, the ε₂ of the transitions between bands is already over 1 at 0.3 eV, the lowest energy that is looked at, so no onset is given. A clear window, in which it stays under 1 just above the plasmon, is looked for only where the plasmon lies under 5 eV.", "At 633 nm, by axis, ε is −11 + 16i along b, −7.1 + 11i at 8° from a and −4.1 + 8.5i nearly perpendicular to the ab plane. Depending on the polarisation, the reflectance runs from 53 to 67%, a contrast of 14 points.", "The absorption of a small sphere of it in water has no strong, clear peak between 0.5 and 5 eV, but rises to 114 μm² per μm³ by 5 eV. The sphere's plasmon needs ε₁ near −3.5 and a small ε₂.", "From 0.44 eV to 1.23 eV, ε₁ is negative for one polarisation and positive for another, and that is the widest of several such stretches. But to count as hyperbolic it has to be larger in size than ε₂ in both, and no such range is 0.05 eV wide. Within that stretch it comes nearest at 0.53 eV, where ε is −13 + 50i along b and 11 + 44i nearly perpendicular to the bc plane."]}, "run_times": {"this_property": ["r²SCAN single point with independent-particle optics (10 atoms, 270 k-points, 187 bands, k·p interpolation between the k-points): 76 s on 16 vCPUs (AMD EPYC)."]}}